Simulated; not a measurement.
{"material": "amorphous ErLaO₃ on Si", "family": "amorphous insulators on silicon, germanium and other cubic channels", "design": {"channel": "Si", "host": "La", "guest": "Er", "share": 0.5, "nitrogen": 0}, "what": "one cell of amorphous ErLaO₃", "formula": "Er19La19O57", "method": "Quenched from the melt with the learned potential PET-MAD, which also gave the vibrations, and relaxed with its cell in r²SCAN (our DFT code). The gap with vibrations is from one snapshot, so its difference from the gap at rest is noisy. A gap is at Γ. It passes over one filled level for every 20 anions, and up to as many empty ones that are spread over fewer than ten atoms. The optical permittivity is from r²SCAN in VASP.", "check_against_measurements": {"summary": "This method failed its check, against internal photoemission from one group on 12 channels and photoemission from seven groups on silicon. Between channels, a change in the insulator's conduction edge over the channel's valence edge was 0.68 eV off (root mean square), where 0.5 was allowed and predicting no change gives 0.70. A change of insulator was 0.69 eV off for electrons, against 0.64, and 0.87 for holes, against 0.92. Without silica, both were about twice as far off as predicting no change. Against internal photoemission, the conduction edges of insulators other than silica lay 0.5 eV too low on silicon, on average, and 0.5 eV too high on germanium. Barriers for holes were 0.7 eV too high on average, and Al₂O₃'s and HfO₂'s on silicon 0.9 to 2.3 eV too high. Nine of the alloy channels weren't compared, SiGe among them. The channel's gap, which the barrier for electrons subtracts, is unchecked, as are the density, the permittivity and the bonds.", "properties": {}}, "known_limit": "Where our DFT code holds a lanthanide's 4f shell in the core, it uses pslibrary's PAW files with an added f projector. That projector was set by agreement with VASP, so a repeat in VASP isn't wholly independent.", "caveats": ["The learned potential treated Er as Y. DFT has Er with its 4f shell in the core, so the edges leave out any 4f levels.", "By our own rule, a cell is partly crystallised if its cations' strongest Bragg peak is over half a perfect crystal's. Glassy ones have 0.15 to 0.4 of it, and some lie between.", "The hybrid's gaps of these glasses can miss those of real films by about 2 eV either way. Silica's is 9.9 eV against a measured 8.9 (Afanas'ev and Stesmans, 2000)."], "quench_ps": 13.8, "partly_crystallised": false, "density_g_cm3": 7.245, "optical_permittivity_zz": 4.023, "gap_ev": {"r2scan": 3.717, "hse06": 4.702, "dielectric_dependent_pbe0": 5.422, "dielectric_dependent_pbe0_with_vibrations": 5.289}, "cations": {"Er": {"anions_around": 5.789, "median_bond_angstrom": 2.229}, "La": {"anions_around": 6.105, "median_bond_angstrom": 2.459}}, "largest_force_left_ev_angstrom": 0.04, "structure_from_learned_potential": {"lattice_angstrom": [[11.617, 0.0, 0.0], [0.0, 11.617, 0.0], [0.0, 0.0, 11.617]], "sites_fractional": [["Er", 0.5008, 0.3393, 0.153], ["O", 0.7558, 0.3097, 0.5143], ["Er", 0.0721, 0.8494, 0.6693], ["Er", 0.6935, 0.166, 0.6462], ["O", 0.5735, 0.2456, 0.7801], ["Er", 0.7565, 0.8714, 0.6332], ["Er", 0.8921, 0.0177, 0.8517], ["O", 0.3631, 0.3812, 0.7775], ["O", 0.0871, 0.4014, 0.7982], ["La", 0.7657, 0.376, 0.3104], ["O", 0.0668, 0.6481, 0.9789], ["O", 0.9825, 0.1921, 0.9342], ["O", 0.7155, 0.0121, 0.755], ["La", 0.5562, 0.0379, 0.894], ["O", 0.1632, 0.6113, 0.2176], ["Er", 0.3947, 0.2094, 0.6888], ["O", 0.3952, 0.6559, 0.7684], ["Er", 0.6812, 0.123, 0.1534], ["O", 0.2086, 0.1289, 0.0319], ["O", 0.0563, 0.1005, 0.3487], ["O", 0.239, 0.9223, 0.2324], ["La", 0.7836, 0.8596, 0.0762], ["O", 0.0687, 0.2831, 0.57], ["La", 0.1113, 0.8044, 0.1086], ["Er", 0.0543, 0.2164, 0.7459], ["La", 0.0234, 0.1537, 0.1234], ["O", 0.3134, 0.3032, 0.5375], ["La", 0.8082, 0.2979, 0.9342], ["O", 0.516, 0.6112, 0.0163], ["O", 0.7586, 0.6952, 0.9536], ["O", 0.8639, 0.203, 0.7282], ["La", 0.9255, 0.2057, 0.4778], ["O", 0.1293, 0.8734, 0.487], ["O", 0.6377, 0.3762, 0.0214], ["Er", 0.2308, 0.6795, 0.8548], ["O", 0.8318, 0.2492, 0.1467], ["O", 0.188, 0.5239, 0.4748], ["O", 0.6736, 0.7321, 0.1991], ["La", 0.6945, 0.4825, 0.6082], ["La", 0.9123, 0.6323, 0.8464], ["O", 0.2311, 0.846, 0.7731], ["O", 0.0619, 0.0215, 0.7552], ["Er", 0.6947, 0.5593, 0.0784], ["O", 0.9758, 0.9326, 0.0132], ["O", 0.7658, 0.0318, 0.5122], ["Er", 0.5777, 0.698, 0.853], ["O", 0.5993, 0.2296, 0.2938], ["O", 0.4057, 0.024, 0.75], ["La", 0.1804, 0.3477, 0.3643], ["O", 0.3798, 0.4268, 0.2892], ["O", 0.8683, 0.5436, 0.6706], ["O", 0.5082, 0.4457, 0.514], ["Er", 0.2452, 0.0141, 0.865], ["O", 0.3791, 0.9599, 0.9922], ["O", 0.7769, 0.9934, 0.2496], ["O", 0.751, 0.064, 0.9884], ["O", 0.9405, 0.79, 0.231], ["Er", 0.2342, 0.0147, 0.3918], ["O", 0.5952, 0.7931, 0.682], ["La", 0.4055, 0.8367, 0.6402], ["O", 0.0959, 0.661, 0.7149], ["O", 0.5978, 0.8578, 0.966], ["O", 0.5053, 0.1705, 0.061], ["O", 0.9729, 0.36, 0.3605], ["La", 0.2169, 0.3215, 0.9412], ["La", 0.009, 0.5041, 0.1277], ["O", 0.843, 0.7964, 0.4789], ["Er", 0.7986, 0.6848, 0.3284], ["La", 0.926, 0.9349, 0.3698], ["O", 0.6286, 0.5258, 0.7926], ["Er", 0.3308, 0.5648, 0.1325], ["O", 0.6972, 0.5695, 0.4316], ["Er", 0.5134, 0.5714, 0.3676], ["Er", 0.3576, 0.0742, 0.1395], ["O", 0.8389, 0.5394, 0.2176], ["O", 0.2374, 0.1861, 0.795], ["Er", 0.4564, 0.2846, 0.4207], ["O", 0.8664, 0.4773, 0.9809], ["O", 0.2893, 0.7205, 0.0306], ["O", 0.4001, 0.6804, 0.2611], ["O", 0.8985, 0.8397, 0.7526], ["O", 0.3906, 0.67, 0.5044], ["O", 0.3982, 0.9396, 0.4641], ["La", 0.2359, 0.7044, 0.3868], ["O", 0.6061, 0.4746, 0.2324], ["O", 0.5266, 0.1562, 0.5403], ["O", 0.5258, 0.9865, 0.213], ["La", 0.4706, 0.8099, 0.1139], ["La", 0.5751, 0.0135, 0.399], ["Er", 0.5136, 0.4118, 0.881], ["O", 0.1183, 0.3378, 0.1365], ["La", 0.3475, 0.5034, 0.6166], ["O", 0.3256, 0.1704, 0.3138], ["O", 0.3743, 0.4087, 0.0274], ["La", 0.0439, 0.4866, 0.6186]]}, "structure_after_r2scan": {"lattice_angstrom": [[11.382, 0.116, 0.093], [0.116, 11.79, -0.171], [0.093, -0.171, 11.497]], "sites_fractional": [["Er", 0.5023, 0.3416, 0.1488], ["O", 0.7455, 0.3006, 0.5005], ["Er", 0.0744, 0.8445, 0.6696], ["Er", 0.6952, 0.1707, 0.6458], ["O", 0.5741, 0.2565, 0.7769], ["Er", 0.759, 0.8791, 0.6419], ["Er", 0.8997, 0.0059, 0.8666], ["O", 0.3585, 0.384, 0.7803], ["O", 0.0746, 0.3879, 0.8076], ["La", 0.7659, 0.3768, 0.3041], ["O", 0.07, 0.6505, 0.9742], ["O", 0.9698, 0.1754, 0.925], ["O", 0.7328, 0.0275, 0.759], ["La", 0.5593, 0.0277, 0.8935], ["O", 0.1665, 0.6123, 0.2125], ["Er", 0.3952, 0.2146, 0.6904], ["O", 0.3994, 0.6584, 0.7707], ["Er", 0.6783, 0.1219, 0.1539], ["O", 0.2076, 0.1317, 0.0303], ["O", 0.0569, 0.0889, 0.3389], ["O", 0.2554, 0.9236, 0.2264], ["La", 0.7791, 0.8556, 0.0852], ["O", 0.0777, 0.27, 0.5683], ["La", 0.1136, 0.8064, 0.1132], ["Er", 0.0478, 0.2086, 0.7431], ["La", 0.0183, 0.1552, 0.1266], ["O", 0.3189, 0.3088, 0.5433], ["La", 0.8067, 0.304, 0.9213], ["O", 0.5139, 0.6077, 0.0122], ["O", 0.7556, 0.6927, 0.9559], ["O", 0.8583, 0.2438, 0.7102], ["La", 0.9268, 0.2059, 0.4746], ["O", 0.1299, 0.8721, 0.4866], ["O", 0.6356, 0.3818, 0.0144], ["Er", 0.2332, 0.6882, 0.8548], ["O", 0.8257, 0.2458, 0.1429], ["O", 0.1858, 0.519, 0.474], ["O", 0.6671, 0.7335, 0.2082], ["La", 0.6999, 0.4742, 0.6058], ["La", 0.9125, 0.6319, 0.8443], ["O", 0.2292, 0.8496, 0.7777], ["O", 0.0569, 0.0185, 0.7466], ["Er", 0.6945, 0.5585, 0.0767], ["O", 0.9816, 0.9286, 0.0186], ["O", 0.7668, 0.0299, 0.5189], ["Er", 0.5777, 0.6984, 0.8569], ["O", 0.5972, 0.2397, 0.2858], ["O", 0.4064, 0.0287, 0.7493], ["La", 0.1865, 0.3418, 0.3599], ["O", 0.3823, 0.4199, 0.2924], ["O", 0.8745, 0.546, 0.662], ["O", 0.5112, 0.4442, 0.5104], ["Er", 0.2474, 0.019, 0.8636], ["O", 0.3765, 0.9644, 0.991], ["O", 0.7722, 0.9992, 0.2568], ["O", 0.7496, 0.0419, 0.9971], ["O", 0.9356, 0.7869, 0.2357], ["Er", 0.2372, 0.009, 0.3885], ["O", 0.597, 0.8104, 0.6992], ["La", 0.4068, 0.8371, 0.6403], ["O", 0.11, 0.6574, 0.71], ["O", 0.5922, 0.8524, 0.9721], ["O", 0.506, 0.1713, 0.0593], ["O", 0.9722, 0.3546, 0.3613], ["La", 0.2153, 0.3204, 0.9411], ["La", 0.0116, 0.5091, 0.1236], ["O", 0.8314, 0.7975, 0.482], ["Er", 0.7932, 0.6847, 0.332], ["La", 0.921, 0.9333, 0.3765], ["O", 0.6302, 0.5282, 0.7895], ["Er", 0.3394, 0.5718, 0.1253], ["O", 0.6947, 0.5689, 0.4314], ["Er", 0.5123, 0.5666, 0.3688], ["Er", 0.3581, 0.0805, 0.1381], ["O", 0.8388, 0.5435, 0.217], ["O", 0.2334, 0.185, 0.7912], ["Er", 0.4626, 0.2845, 0.4232], ["O", 0.8625, 0.4798, 0.9789], ["O", 0.2923, 0.7236, 0.0315], ["O", 0.4005, 0.6756, 0.2637], ["O", 0.9014, 0.8355, 0.7557], ["O", 0.3905, 0.6675, 0.507], ["O", 0.4007, 0.9361, 0.4642], ["La", 0.23, 0.6949, 0.3911], ["O", 0.6029, 0.4791, 0.2247], ["O", 0.5277, 0.1582, 0.5415], ["O", 0.5265, 0.9943, 0.2098], ["La", 0.4628, 0.8171, 0.125], ["La", 0.5783, 0.0121, 0.4003], ["Er", 0.5116, 0.4219, 0.8797], ["O", 0.1121, 0.337, 0.1362], ["La", 0.3485, 0.5045, 0.6184], ["O", 0.3238, 0.1656, 0.3211], ["O", 0.3739, 0.4117, 0.028], ["La", 0.0502, 0.4712, 0.625]]}, "run_times": ["r²SCAN and HSE06 on the channel's crystal in our DFT code (8 atoms): 26 s on 16 vCPUs (Intel Xeon).", "melt, quench and vibrations of the glass with PET-MAD, 6 runs (95 atoms): 1,149 to 1,726 s each on 4 vCPUs (AMD EPYC).", "r²SCAN relaxation of the glass in our DFT code, 6 runs (95 atoms): 202 to 546 s each on 16 vCPUs (AMD EPYC, Intel Xeon).", "levels of the glass in our DFT code, once with HSE06 and twice with dielectric-dependent PBE0, 6 runs (95 atoms): 272 to 396 s each on 16 vCPUs (AMD EPYC).", "melt and quench of the insulator on the channel with PET-MAD, 10 runs (209 atoms): 539 to 1,199 s each on 16 vCPUs (AMD EPYC, Intel Xeon).", "r²SCAN relaxation of the stack in our DFT code, 10 runs (209 atoms): 156 to 407 s each on 16 vCPUs (AMD EPYC, Intel Xeon)."]}